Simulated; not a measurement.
{"formula": "In3GaF6", "space_group": "Fmmm", "property": "electric field gradients and quadrupole couplings", "method": {"name": "r²SCAN", "program": "dft", "known_error": "In our tests on 74 crystals, 83 quadrupole couplings of various elements lay typically 10% from the measured ones, and within 25% four times in five, though small ones can be far off."}, "notes": ["The gradients are for atoms at rest. Vzz is the tensor's principal value of largest size. A coupling is the size of eQVzz/h, for the isotope's tabulated quadrupole moment Q (Stone, IAEA, INDC(NDS)-0833, 2021). A site's number counts its element's sites in the structure's order.", "Spin–orbit coupling is left out, which can move the gradients at and beside In. In our tests it moved some heavy elements' by next to nothing, and Bi's in Bi₂Se₃ by over half.", "The remaining notes are on the crystal's structure and ground state.", "The gap of a halide in r²SCAN is typically 25 to 35% too narrow, by our tests."], "structure": {"cell": {"a": 7.45, "b": 8.954, "c": 10.651}, "sites": [["In", "4a", 0, 0, 0], ["In", "8f", 0.25, 0.25, 0.25], ["Ga", "4b", 0, 0, 0.5], ["F", "8h", 0, 0.2887, 0], ["F", "16n", 0.1813, 0, 0.3739]], "relaxed_in": "r²SCAN", "starting_structure": "a calculated one from the Alexandria database"}, "values": {"sites": {"In1": {"Vzz_1e21_V_per_m2": 4.31, "asymmetry": 0.1, "isotope": "115In", "quadrupole_coupling_size_MHz": 80.5, "highest_NQR_line_MHz": 13.4}, "In2": {"Vzz_1e21_V_per_m2": -4.93, "asymmetry": 0.33, "isotope": "115In", "quadrupole_coupling_size_MHz": 92.0, "highest_NQR_line_MHz": 15.2}, "Ga": {"Vzz_1e21_V_per_m2": -1.16, "asymmetry": 0.49, "Vzz_axis": "along b (towards a neighbouring F)", "isotope": "69Ga", "quadrupole_coupling_size_MHz": 4.78, "highest_NQR_line_MHz": 2.49}, "F1": {"Vzz_1e21_V_per_m2": 8.9, "asymmetry": 0.15}, "F2": {"Vzz_1e21_V_per_m2": 6.9, "asymmetry": 0.18}}}, "ground_state": {"method": "r²SCAN", "program": "dft", "energy_above_hull_meV_per_atom": 96, "magnetic_order": "none"}, "notes_on_the_results": {"notes": ["By Löwdin's projections, Ga's p orbital along the axis of Vzz holds 0.38 electrons, and the two across it 0.39 each on average. These counts move charge from anions to cations, so they compare only between sites with like neighbours, and to about 0.03 electron. In our tests an imbalance of under 0.2 electron followed the gradient poorly."]}, "run_times": {"this_property": ["r²SCAN single point with electric field gradients (10 atoms, 200 k-points): 10 s on 4 vCPUs (AMD EPYC).", "r²SCAN single point (10 atoms, 200 k-points): 12 s on 4 vCPUs (AMD EPYC).", "Together these used 88 vCPU-seconds."]}}